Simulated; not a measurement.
{"series": "Ions by the loss of OMe from As(OMe)ₙ, in the gas", "what_changes": "the number of OMe ligands, n", "about": "These values are gathered from the members' own records, and the series may have further members that aren't given here. A pair of members is compared in the methods that have both. The methods disagree on it if two put it in opposite orders, each by more than any stated margin, and it's otherwise too close to tell if one is within that margin. Signs are counted likewise. A percentage is null where the mean size is within the margin. Agreement between methods doesn't show that they're right.", "quantities": [{"quantity": "the threshold at 0 K of dissociative attachment, with the electron on what is lost, in eV", "methods_and_checks": ["A threshold is the least energy that an electron has to bring for the parts at rest, with no barrier or resonance calculated, and a negative one means that the step gives out energy. Single points in PySCF, in a triple-zeta basis with diffuse functions (quadruple zeta for CCSD(T)), on ωB97X-D3(BJ) structures, with a shared spin–orbit shift and, unless the value is vertical, zero-point energy. A member may never have been made. Each ion has the lowest form that any start reached. Other isomers weren't searched for, and may lie lower. Thresholds of attachment aren't checked against measurements."], "members": [{"member": "e⁻ + As(OMe) → As + OCH3⁻", "ωB97M-V": 1.22, "PBE0-D3(BJ)": 1.25, "r²SCAN-D4": 1.26, "B2GP-PLYP-D3(BJ)": 1.23, "CCSD(T)": 1.11}, {"member": "e⁻ + As(OMe)2 → As(OMe) + OCH3⁻", "ωB97M-V": 1.55, "PBE0-D3(BJ)": 1.5, "r²SCAN-D4": 1.48, "B2GP-PLYP-D3(BJ)": 1.54, "CCSD(T)": 1.52}, {"member": "e⁻ + As(OMe)3 → As(OMe)2 + OCH3⁻", "ωB97M-V": 1.8, "PBE0-D3(BJ)": 1.74, "r²SCAN-D4": 1.71, "B2GP-PLYP-D3(BJ)": 1.81, "CCSD(T)": 1.89}], "agreement": {"margin": 0.05, "all methods": {"on_each_member's_sign": {"agree": 3, "disagree": 0}, "on_each_pair's_order": {"agree": 3, "disagree": 0}}, "PBE0-D3(BJ) against ωB97M-V": {"on_each_member's_sign": {"agree": 3, "disagree": 0}, "on_each_pair's_order": {"agree": 3, "disagree": 0}, "mean_difference": -0.0267, "mean_absolute_difference_as_percent_of_the_mean_size": 3.1, "mean_absolute_difference_in_changes_between_members_as_percent_of_their_mean_size": 15.5}, "r²SCAN-D4 against ωB97M-V": {"on_each_member's_sign": {"agree": 3, "disagree": 0}, "on_each_pair's_order": {"agree": 3, "disagree": 0}, "mean_difference": -0.04, "mean_absolute_difference_as_percent_of_the_mean_size": 4.4, "mean_absolute_difference_in_changes_between_members_as_percent_of_their_mean_size": 22.4}, "B2GP-PLYP-D3(BJ) against ωB97M-V": {"on_each_member's_sign": {"agree": 3, "disagree": 0}, "on_each_pair's_order": {"agree": 3, "disagree": 0}, "mean_difference": 0.00333, "mean_absolute_difference_as_percent_of_the_mean_size": 0.7, "mean_absolute_difference_in_changes_between_members_as_percent_of_their_mean_size": 3.4}, "CCSD(T) against ωB97M-V": {"on_each_member's_sign": {"agree": 3, "disagree": 0}, "on_each_pair's_order": {"agree": 3, "disagree": 0}, "mean_difference": -0.0167, "mean_absolute_difference_as_percent_of_the_mean_size": 5.0, "mean_absolute_difference_in_changes_between_members_as_percent_of_their_mean_size": 34.5}}}, {"quantity": "the threshold at 0 K of dissociative ionisation, in eV", "methods_and_checks": ["A threshold is the least energy that an electron has to bring for the parts at rest, with no barrier or resonance calculated, and a negative one means that the step gives out energy. Single points in PySCF, in a triple-zeta basis with diffuse functions (quadruple zeta for CCSD(T)), on ωB97X-D3(BJ) structures, with a shared spin–orbit shift and, unless the value is vertical, zero-point energy. A member may never have been made. Each ion has the lowest form that any start reached. Other isomers weren't searched for, and may lie lower. The check that follows covers only the members that are marked as within it. On 16 measured thresholds of dissociative ionisation (of halomethanes, three hydrides and three carbonyls), ωB97M-V is off by a mean of 0.25 eV (2.1%), which passes the limit of 3% that was set beforehand, as do its trends."], "members": [{"member": "e⁻ + As(OMe) → As⁺ + OCH3 + 2 e⁻", "note": "One determinant may give only part of the spin–orbit lowering of the free As⁺, so thresholds that produce it may be too high.", "ωB97M-V": 12.29, "PBE0-D3(BJ)": 12.45, "r²SCAN-D4": 12.62, "B2GP-PLYP-D3(BJ)": 12.41, "CCSD(T)": 12.45}, {"member": "e⁻ + As(OMe)2 → As(OMe)⁺ + OCH3 + 2 e⁻", "ωB97M-V": 10.95, "PBE0-D3(BJ)": 10.94, "r²SCAN-D4": 10.94, "B2GP-PLYP-D3(BJ)": 10.97, "CCSD(T)": 11.05}, {"member": "e⁻ + As(OMe)3 → As(OMe)2⁺ + OCH3 + 2 e⁻", "ωB97M-V": 10.19, "PBE0-D3(BJ)": 10.11, "r²SCAN-D4": 10.04, "B2GP-PLYP-D3(BJ)": 10.17, "CCSD(T)": 10.33}], "agreement": {"margin": 0.05, "all methods": {"on_each_member's_sign": {"agree": 3, "disagree": 0}, "on_each_pair's_order": {"agree": 3, "disagree": 0}}, "PBE0-D3(BJ) against ωB97M-V": {"on_each_member's_sign": {"agree": 3, "disagree": 0}, "on_each_pair's_order": {"agree": 3, "disagree": 0}, "mean_difference": 0.0233, "mean_absolute_difference_as_percent_of_the_mean_size": 0.7, "mean_absolute_difference_in_changes_between_members_as_percent_of_their_mean_size": 11.4}, "r²SCAN-D4 against ωB97M-V": {"on_each_member's_sign": {"agree": 3, "disagree": 0}, "on_each_pair's_order": {"agree": 3, "disagree": 0}, "mean_difference": 0.0567, "mean_absolute_difference_as_percent_of_the_mean_size": 1.5, "mean_absolute_difference_in_changes_between_members_as_percent_of_their_mean_size": 22.9}, "B2GP-PLYP-D3(BJ) against ωB97M-V": {"on_each_member's_sign": {"agree": 3, "disagree": 0}, "on_each_pair's_order": {"agree": 3, "disagree": 0}, "mean_difference": 0.04, "mean_absolute_difference_as_percent_of_the_mean_size": 0.5, "mean_absolute_difference_in_changes_between_members_as_percent_of_their_mean_size": 6.7}, "CCSD(T) against ωB97M-V": {"on_each_member's_sign": {"agree": 3, "disagree": 0}, "on_each_pair's_order": {"agree": 3, "disagree": 0}, "mean_difference": 0.133, "mean_absolute_difference_as_percent_of_the_mean_size": 1.2, "mean_absolute_difference_in_changes_between_members_as_percent_of_their_mean_size": 2.9}}}, {"quantity": "the threshold at 0 K of dissociative attachment, with the electron on what remains, in eV", "methods_and_checks": ["A threshold is the least energy that an electron has to bring for the parts at rest, with no barrier or resonance calculated, and a negative one means that the step gives out energy. Single points in PySCF, in a triple-zeta basis with diffuse functions (quadruple zeta for CCSD(T)), on ωB97X-D3(BJ) structures, with a shared spin–orbit shift and, unless the value is vertical, zero-point energy. A member may never have been made. Each ion has the lowest form that any start reached. Other isomers weren't searched for, and may lie lower. Thresholds of attachment aren't checked against measurements."], "members": [{"member": "e⁻ + As(OMe) → As⁻ + OCH3", "ωB97M-V": 1.89, "PBE0-D3(BJ)": 1.84, "r²SCAN-D4": 1.8, "B2GP-PLYP-D3(BJ)": 2.02, "CCSD(T)": 1.93}, {"member": "e⁻ + As(OMe)2 → As(OMe)⁻ + OCH3", "ωB97M-V": 2.12, "PBE0-D3(BJ)": 2.04, "r²SCAN-D4": 2.02, "B2GP-PLYP-D3(BJ)": 2.24, "CCSD(T)": 2.19}, {"member": "e⁻ + As(OMe)3 → As(OMe)2⁻ + OCH3", "ωB97M-V": 2.31, "PBE0-D3(BJ)": 2.23, "r²SCAN-D4": 2.23, "B2GP-PLYP-D3(BJ)": 2.44, "CCSD(T)": 2.45}], "agreement": {"margin": 0.05, "all methods": {"on_each_member's_sign": {"agree": 3, "disagree": 0}, "on_each_pair's_order": {"agree": 3, "disagree": 0}}, "PBE0-D3(BJ) against ωB97M-V": {"on_each_member's_sign": {"agree": 3, "disagree": 0}, "on_each_pair's_order": {"agree": 3, "disagree": 0}, "mean_difference": -0.07, "mean_absolute_difference_as_percent_of_the_mean_size": 3.3, "mean_absolute_difference_in_changes_between_members_as_percent_of_their_mean_size": 7.1}, "r²SCAN-D4 against ωB97M-V": {"on_each_member's_sign": {"agree": 3, "disagree": 0}, "on_each_pair's_order": {"agree": 3, "disagree": 0}, "mean_difference": -0.09, "mean_absolute_difference_as_percent_of_the_mean_size": 4.3, "mean_absolute_difference_in_changes_between_members_as_percent_of_their_mean_size": 4.8}, "B2GP-PLYP-D3(BJ) against ωB97M-V": {"on_each_member's_sign": {"agree": 3, "disagree": 0}, "on_each_pair's_order": {"agree": 3, "disagree": 0}, "mean_difference": 0.127, "mean_absolute_difference_as_percent_of_the_mean_size": 6.0, "mean_absolute_difference_in_changes_between_members_as_percent_of_their_mean_size": 2.4}, "CCSD(T) against ωB97M-V": {"on_each_member's_sign": {"agree": 3, "disagree": 0}, "on_each_pair's_order": {"agree": 3, "disagree": 0}, "mean_difference": 0.0833, "mean_absolute_difference_as_percent_of_the_mean_size": 4.0, "mean_absolute_difference_in_changes_between_members_as_percent_of_their_mean_size": 23.8}}}]}